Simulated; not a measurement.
{"material": "amorphous SiO₂/largely crystalline HfO₂ with an oxide layer of 75% Al and 25% Sr", "family": "dipole layers between amorphous silica and largely crystalline hafnia", "design": {"dopant": "Al", "codopant": "Sr", "share": 25}, "added_cations_1e14_per_cm2": {"Al": 5.44, "Sr": 1.81}, "method": "Learned potentials made this structure. NEP89 quenched the two films, and PET-MAD relaxed them, and then, with every mass set to 25 u, melted the middle of the stack at 5000 K, held it at 3200 K for 4.5 ps, cooled it to 1400 K in 9 ps and then to 100 K, and relaxed it. r²SCAN at 500 eV (PAW, Γ point, dipole correction) then relaxed it for up to 12 steps, towards 0.12 eV/Å. Atoms tagged 0 stayed where the potentials put them, and those tagged 2 moved as one body. The undoped stacks' and crystalline oxides' values were calculated beforehand in the DFT code, with the same PAW files. A threshold shift is the vacuum step of a blank, which is the same stack with a layer of HfO₂, less this stack's.", "check_against_measurements": "This method missed its check: for six elements, differences between mean shifts were 0.32 V off, where 0.25 was allowed and predicting no change gives 0.44. That supports a large change's direction, and not its size. The other quantities are unchecked. Measured with Al alone, in other stacks: +40 mV for each 10¹⁴/cm² (Suarez-Segovia et al., IEEE Electron Device Letters), and +0.12 V for 0.56 nm of its oxide (Zheng et al., IEEE Transactions on Electron Devices, 2022). Measured with Sr alone, in other stacks: the most negative of five caps of unknown dose (Kirsch et al., Applied Physics Letters, 2008), whose shifts were 0.25 to 0.6 V in size (Sivasubramani et al., VLSI Symposium 2007).", "limits": "There is no silicon channel, gate metal or fixed charge, and the layer was put at the interface by hand. The potentials have no explicit long-range electrostatics. PET-MAD's energies favour large dipoles more than r²SCAN's do, so it probably exaggerates differences between layers. The slab's free faces can set its gap. The melt's height is fixed by an assumed volume for each oxide, which the added thickness mostly repeats.", "note": "This is one small glass. Its step scatters from glass to glass by 0.6 to 1.2 V, depending on the layer, so only the mean of many is a prediction. A state's shares are as the DFT code divides it among the atoms, and another division would give other shares.", "zero_of_the_shifts": "The blank only adds HfO₂ to HfO₂, which should shift nothing, yet its vacuum step lies 0.26 ± 0.05 V from that of the stack with no layer, for an unknown cause. So the zero of these shifts is unsure by about that much, and those from the blank were mostly more negative than the measured ones. This layer's mean shift is negative from the blank and positive from the stack with no layer, so the calculation doesn't show which way it moves a threshold.", "threshold_shift_of_all_cells_V": {"mean": -0.218, "standard_error": 0.081, "cells": 128, "mean_from_the_stack_with_no_layer": 0.046}, "r2SCAN": {"vacuum_step_hafnia_less_silica_eV": -0.882, "slab_gap_eV": 3.895, "highest_filled_state_shares": {"O": 0.95, "Si": 0.0, "Hf": 0.01, "Al": 0.04, "Sr": 0.0}, "lowest_empty_state_shares": {"O": 0.4, "Si": 0.0, "Hf": 0.6, "Al": 0.0, "Sr": 0.0}, "threshold_shift_V": -0.972, "largest_force_left_eV_per_angstrom": 0.091, "dopants": {"Al": {"effective_coordination_number": 3.9, "oxygen_bond_angstrom": 1.779, "share_of_its_oxygens_on_Si": 0.26, "share_of_its_oxygens_on_Hf": 0.63}, "Sr": {"effective_coordination_number": 5.64, "oxygen_bond_angstrom": 2.596, "share_of_its_oxygens_on_Si": 0.83, "share_of_its_oxygens_on_Hf": 0.17}}, "Si_O_Si_bridges": 44, "oxygens_on_one_Si": 9, "O_O_bonds": 0}, "structure_from_the_learned_potentials": {"cell_angstrom": [10.5, 10.5, 29.0], "elements": "O O O O O O O O O O Si O O Si O Si O Si Si Si O O Si O Si Si O O O O O O O O O Si Si Si Si O O O O Si Si Si Si O O O O O O Si O Si Si Si O Si Si O O O Si O O O O O O O Hf O O Hf O O O Hf Hf O Hf O Hf Hf Hf Hf O Hf O O Hf O O O Hf Hf Hf O O O O O O O O O O O O Hf Hf O Hf Hf O O O Hf O O Hf O O O O O Hf O O O O O O Hf O O Hf O O O O Hf O Al O O Al Al O O Al Sr O Al O Al O O Sr O O", "tags": "0000001010011001100101110011100000010111111100110101001010111010101111111112112222111122112121221122222111122212112212111111212121221221221122221111111111111111111", "positions_angstrom": [[5.554, 1.892, 6.402], [6.562, 4.452, 5.893], [10.26, 9.547, 7.839], [0.335, 1.472, 8.958], [4.855, 10.169, 7.766], [3.696, 0.195, 5.425], [8.737, 4.821, 12.394], [0.95, 10.071, 5.512], [0.067, 7.843, 11.976], [6.982, 8.707, 7.867], [5.445, 3.518, 6.696], [3.389, 7.217, 13.694], [4.801, 1.178, 11.809], [2.313, 3.588, 6.329], [0.058, 5.784, 8.104], [4.621, 6.399, 9.814], [4.206, 6.966, 11.24], [0.138, 5.9, 6.49], [1.889, 1.726, 8.561], [3.775, 8.018, 12.384], [4.656, 7.613, 8.671], [1.521, 7.127, 9.893], [0.38, 4.82, 14.434], [7.638, 3.852, 10.195], [2.177, 0.62, 5.885], [10.296, 10.442, 9.167], [6.335, 3.791, 12.759], [2.423, 1.453, 13.116], [8.403, 2.241, 11.826], [8.821, 9.131, 5.808], [3.919, 3.954, 6.238], [5.776, 3.847, 8.286], [0.394, 7.495, 6.14], [2.238, 0.575, 7.494], [6.264, 9.827, 5.626], [5.606, 10.25, 11.629], [7.304, 8.705, 6.253], [3.783, 2.206, 12.57], [0.551, 5.838, 9.648], [0.538, 5.533, 12.967], [8.902, 0.198, 9.998], [6.113, 5.841, 9.959], [2.496, 8.818, 11.79], [2.859, 3.87, 10.214], [7.601, 5.665, 6.336], [6.919, 4.729, 9.09], [8.568, 0.614, 11.594], [4.941, 9.136, 12.596], [7.612, 5.646, 7.958], [3.674, 5.072, 9.486], [9.173, 5.46, 5.889], [9.85, 0.288, 12.476], [2.057, 3.175, 7.877], [10.387, 9.056, 6.296], [0.856, 9.697, 10.118], [5.102, 0.3, 6.282], [8.484, 6.555, 14.818], [5.566, 8.991, 8.632], [1.306, 4.436, 10.182], [1.198, 8.349, 10.958], [7.673, 3.737, 11.867], [7.103, 7.134, 5.799], [8.483, 7.902, 15.765], [1.957, 2.213, 5.463], [9.73, 6.25, 12.208], [1.336, 4.87, 5.979], [5.635, 9.636, 10.114], [8.801, 7.127, 13.326], [3.386, 3.573, 11.729], [9.74, 6.008, 10.548], [2.737, 2.197, 9.878], [7.159, 10.442, 12.033], [8.488, 8.085, 17.796], [10.213, 1.328, 18.102], [8.322, 7.029, 19.849], [1.357, 7.18, 22.042], [0.119, 3.852, 19.171], [4.188, 2.736, 14.087], [8.357, 5.814, 23.518], [10.108, 4.515, 23.147], [4.86, 1.931, 22.045], [4.86, 5.811, 23.514], [9.981, 5.665, 19.497], [8.445, 1.635, 19.984], [1.333, 2.606, 17.982], [2.972, 6.51, 15.476], [6.606, 9.763, 23.144], [6.61, 4.518, 23.145], [10.033, 6.757, 17.853], [6.633, 0.524, 19.229], [6.606, 8.291, 21.752], [10.135, 9.261, 17.728], [1.356, 1.929, 22.046], [1.364, 6.687, 19.813], [1.356, 8.62, 23.567], [8.355, 0.562, 23.522], [4.649, 9.597, 16.748], [10.078, 10.482, 19.488], [10.105, 9.765, 23.145], [3.108, 3.04, 21.761], [10.108, 3.041, 21.759], [8.354, 8.62, 23.564], [4.861, 3.371, 23.572], [2.82, 9.469, 17.71], [1.473, 1.558, 19.85], [4.848, 6.925, 19.932], [8.134, 4.568, 19.211], [4.854, 0.562, 23.517], [10.108, 8.29, 21.755], [3.107, 8.292, 21.755], [4.781, 7.743, 16.027], [8.357, 7.179, 22.04], [3.23, 5.794, 19.38], [5.107, 4.506, 18.917], [4.856, 7.179, 22.04], [3.108, 4.515, 23.147], [3.292, 1.689, 17.971], [1.358, 5.81, 23.516], [1.484, 1.821, 15.91], [6.536, 5.832, 19.418], [7.077, 5.82, 14.951], [7.128, 1.957, 17.845], [1.324, 8.082, 17.828], [10.488, 3.262, 14.151], [8.358, 3.372, 23.572], [1.326, 9.448, 19.67], [10.105, 5.762, 21.56], [6.57, 2.628, 15.374], [8.358, 1.928, 22.047], [4.958, 1.843, 19.938], [1.357, 3.369, 23.575], [3.1, 0.513, 21.561], [6.76, 6.732, 17.621], [3.107, 5.764, 21.561], [10.103, 0.513, 21.562], [3.012, 0.148, 19.398], [4.857, 8.619, 23.568], [6.604, 0.513, 21.561], [8.828, 2.898, 18.375], [4.953, 9.943, 18.93], [1.354, 0.56, 23.519], [6.609, 5.763, 21.557], [6.61, 3.042, 21.758], [3.106, 9.766, 23.145], [3.922, 0.247, 15.406], [5.68, 3.779, 14.469], [1.78, 4.937, 15.223], [8.127, 9.642, 19.202], [2.922, 1.548, 14.877], [10.222, 2.19, 15.516], [10.051, 3.356, 16.822], [2.696, 3.944, 18.84], [5.874, 6.351, 16.078], [0.444, 2.506, 11.956], [8.951, 0.998, 15.521], [4.212, 2.98, 18.826], [1.489, 7.882, 15.837], [7.293, 1.273, 16.112], [9.709, 5.599, 15.24], [6.581, 10.257, 16.845], [10.14, 9.213, 14.257], [2.851, 6.58, 17.63], [4.743, 5.097, 15.508]]}, "structure_after_r2SCAN": {"cell_angstrom": [10.5, 10.5, 29.0], "elements": "O O O O O O O O O O Si O O Si O Si O Si Si Si O O Si O Si Si O O O O O O O O O Si Si Si Si O O O O Si Si Si Si O O O O O O Si O Si Si Si O Si Si O O O Si O O O O O O O Hf O O Hf O O O Hf Hf O Hf O Hf Hf Hf Hf O Hf O O Hf O O O Hf Hf Hf O O O O O O O O O O O O Hf Hf O Hf Hf O O O Hf O O Hf O O O O O Hf O O O O O O Hf O O Hf O O O O Hf O Al O O Al Al O O Al Sr O Al O Al O O Sr O O", "tags": "0000001010011001100101110011100000010111111100110101001010111010101111111112112222111122112121221122222111122212112212111111212121221221221122221111111111111111111", "positions_angstrom": [[5.554, 1.892, 6.402], [6.562, 4.452, 5.893], [10.26, 9.547, 7.839], [0.335, 1.472, 8.958], [4.855, 10.169, 7.766], [3.696, 0.195, 5.425], [8.934, 4.706, 12.346], [0.95, 10.071, 5.512], [0.186, 7.791, 11.973], [6.982, 8.707, 7.867], [5.445, 3.518, 6.696], [3.58, 7.211, 13.677], [4.968, 1.204, 11.649], [2.313, 3.588, 6.329], [0.058, 5.784, 8.104], [4.642, 6.398, 9.801], [4.247, 6.966, 11.222], [0.138, 5.9, 6.49], [1.889, 1.726, 8.561], [3.858, 8.034, 12.359], [4.656, 7.613, 8.671], [1.574, 7.133, 9.847], [0.706, 4.677, 14.282], [7.688, 3.841, 10.157], [2.177, 0.62, 5.885], [10.296, 10.442, 9.167], [6.503, 3.715, 12.713], [2.642, 1.338, 12.996], [8.552, 2.18, 11.756], [8.821, 9.131, 5.808], [3.919, 3.954, 6.238], [5.776, 3.847, 8.286], [0.394, 7.495, 6.14], [2.238, 0.575, 7.494], [6.264, 9.827, 5.626], [5.713, 10.244, 11.592], [7.304, 8.705, 6.253], [3.953, 2.177, 12.472], [0.598, 5.841, 9.626], [0.743, 5.437, 12.834], [8.919, 0.142, 10.006], [6.131, 5.834, 9.969], [2.562, 8.816, 11.771], [2.903, 3.882, 10.202], [7.601, 5.665, 6.336], [6.919, 4.729, 9.09], [8.654, 0.548, 11.609], [5.008, 9.164, 12.555], [7.612, 5.646, 7.958], [3.7, 5.079, 9.454], [9.173, 5.46, 5.889], [9.938, 0.189, 12.474], [2.057, 3.175, 7.877], [10.387, 9.056, 6.296], [0.891, 9.702, 10.104], [5.102, 0.3, 6.282], [8.792, 6.334, 14.813], [5.566, 8.991, 8.632], [1.352, 4.441, 10.164], [1.266, 8.346, 10.929], [7.831, 3.673, 11.813], [7.103, 7.134, 5.799], [8.834, 7.65, 15.794], [1.957, 2.213, 5.463], [9.884, 6.162, 12.174], [1.336, 4.87, 5.979], [5.736, 9.616, 10.097], [8.994, 6.983, 13.339], [3.504, 3.563, 11.69], [9.788, 6.024, 10.518], [2.734, 2.198, 9.878], [7.246, 10.403, 12.068], [8.944, 7.674, 17.818], [10.704, 0.96, 17.993], [8.807, 6.628, 19.785], [1.855, 6.74, 21.964], [0.622, 3.444, 19.134], [4.421, 2.578, 14.006], [8.855, 5.374, 23.44], [10.605, 4.074, 23.069], [5.357, 1.49, 21.967], [5.357, 5.371, 23.436], [10.478, 5.253, 19.43], [8.939, 1.216, 19.888], [1.804, 2.245, 17.901], [3.325, 6.306, 15.393], [7.103, 9.323, 23.066], [7.108, 4.078, 23.067], [10.513, 6.373, 17.809], [7.065, 0.176, 19.077], [7.104, 7.851, 21.674], [10.571, 8.882, 17.716], [1.854, 1.489, 21.968], [1.857, 6.283, 19.758], [1.854, 8.18, 23.489], [8.853, 0.121, 23.444], [4.996, 9.396, 16.598], [10.537, 10.125, 19.394], [10.603, 9.325, 23.067], [3.606, 2.6, 21.683], [10.605, 2.601, 21.681], [8.852, 8.18, 23.486], [5.358, 2.931, 23.494], [3.239, 9.141, 17.625], [1.958, 1.165, 19.764], [5.332, 6.502, 19.866], [8.638, 4.183, 19.164], [5.352, 0.121, 23.439], [10.605, 7.85, 21.677], [3.605, 7.852, 21.677], [5.182, 7.518, 15.966], [8.854, 6.739, 21.962], [3.712, 5.405, 19.286], [5.598, 4.11, 18.8], [5.354, 6.739, 21.962], [3.606, 4.074, 23.069], [3.777, 1.301, 17.852], [1.856, 5.37, 23.438], [1.843, 1.581, 15.79], [7.012, 5.413, 19.348], [7.416, 5.557, 14.958], [7.558, 1.725, 17.779], [1.77, 7.724, 17.823], [10.806, 3.11, 14.048], [8.856, 2.932, 23.494], [1.79, 9.067, 19.621], [10.602, 5.322, 21.482], [6.821, 2.418, 15.283], [8.855, 1.488, 21.969], [5.428, 1.465, 19.846], [1.854, 2.928, 23.497], [3.597, 0.073, 21.483], [7.173, 6.389, 17.594], [3.605, 5.324, 21.483], [10.601, 0.072, 21.484], [3.478, -0.24, 19.327], [5.354, 8.179, 23.49], [7.102, 0.073, 21.483], [9.315, 2.52, 18.318], [5.406, 9.574, 18.824], [1.852, 0.12, 23.441], [7.107, 5.323, 21.479], [7.108, 2.602, 21.68], [3.603, 9.326, 23.067], [4.204, -0.033, 15.215], [5.926, 3.593, 14.419], [2.146, 4.768, 14.981], [8.536, 9.28, 19.091], [3.235, 1.3, 14.731], [10.606, 2.034, 15.418], [10.504, 3.107, 16.792], [3.192, 3.551, 18.762], [6.217, 6.095, 16.077], [0.61, 2.322, 11.849], [9.295, 0.876, 15.458], [4.704, 2.589, 18.698], [1.841, 7.597, 15.842], [7.621, 1.12, 16.022], [10.051, 5.396, 15.158], [6.889, 10.122, 16.722], [10.362, 9.075, 14.253], [3.299, 6.233, 17.559], [5.058, 4.887, 15.46]]}, "run_times": ["melt and quench of 2 cells with the learned potential PET-MAD, 64 runs (163 atoms): 3,071 to 5,896 s each on 4 vCPUs (AMD EPYC, Intel Xeon).", "r²SCAN relaxation, 128 runs (163 atoms): 116 to 960 s each on 16 vCPUs (AMD EPYC, Intel Xeon).", "HSE06 single point, 4 runs (163 atoms): 497 to 855 s each on 16 vCPUs (AMD EPYC, Intel Xeon)."]}